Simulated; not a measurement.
{"formula": "Rb4U3NbO12", "space_group": "Im-3m", "property": "effective masses", "method": {"name": "r²SCAN+U without spin–orbit coupling or phonons, as the bare bands' conductivity masses, averaged over each edge's carriers at 300 K", "program": "The DFT code and BoltzTraP2 26.3.1"}, "notes": ["The distance to the next band is the least at one k-point, among the states within 0.1 eV of the edge.", "The moments are held in their order, which a real crystal may have lost at 300 K. Another order, even of nearly the same energy, can halve or double a heavy mass.", "Values are capped at 50 mₑ. A heavier mass is only rough, and the interpolation's noise can make it far too light.", "The calculated cell is nearly 8 copies of a smaller one. That folds the bands, so the next band can be the same one, brought from another wavevector.", "These masses can depend strongly on the U, and with the same U two codes differed by a quarter in one of our tests. Real carriers in such a crystal may hop as small polarons, which are left out.", "In reality an actinide's 5f bands are much changed by spin–orbit coupling and by correlation, which are left out, so the figures for any edge that is made of them are only a rough guide.", "The remaining notes are on the crystal's structure and ground state.", "The ground state's moments on uranium are the spins alone, without the orbital moments that spin–orbit coupling brings. The real moments on uranium, and their order, may be quite different, or they may vanish.", "In our tests on UO₂, CeO₂ and CeF₃, the gap in r²SCAN+U was about 1 to 3 eV too narrow (against the measured gaps in Chen and Kaltsoyannis, J. Phys. Chem. C 126, 11426, 2022; Lukens et al., Chemical Science, 2023; and Itoh et al., Journal of Luminescence, 2009).", "With spin–orbit coupling a gap in r²SCAN+U is usually too narrow, so it needn't be nearer the real one than the gap without.", "r²SCAN+U can choose the wrong magnetic order, or give one to a crystal that really has none."], "caution": "Some of these results are doubtful; see the notes after them.", "structure": {"cell": {"a": 8.527}, "sites": [["Rb", "8c", 0.25, 0.25, 0.25], ["U", "6b", 0, 0.5, 0.5], ["Nb", "2a", 0, 0, 0], ["O", "12d", 0.25, 0, 0.5], ["O", "12e", 0.2389, 0, 0]], "relaxed_in": "r²SCAN+U (U = 1 eV on uranium)", "starting_structure": "a calculated one from the Alexandria database"}, "values": {"electron_mass_mₑ": 4.7, "electron_density_of_states_mass_mₑ": 11, "effective_density_of_conduction_states_at_300_K_per_cm3": 8.6e+20, "distance_to_the_next_conduction_band_of_its_spin_eV": 0.0, "hole_mass_mₑ": "over 50", "hole_density_of_states_mass_mₑ": 46, "effective_density_of_valence_states_at_300_K_per_cm3": 7.9e+21, "distance_to_the_next_valence_band_of_its_spin_eV": 0.0}, "ground_state": {"method": "r²SCAN+U", "program": "dft", "energy_above_hull_meV_per_atom": 27, "magnetic_order": "antiferromagnetic"}, "notes_on_the_results": {"notes": ["Holes: 2200 mₑ in all directions. Their density-of-states mass, with all bands and valleys, is 46.1 mₑ. At the edge's own wavevector, the next band of its spin lies 0.01 eV lower. Among the states within 0.1 eV of the edge, that vertical distance falls to zero.", "The remaining notes are on the crystal's structure and ground state.", "The ground state's band edges weren't searched for again with spin–orbit coupling, so its gap with that may be too wide."], "on_the_method": {"known_error": "We have no test on magnets or on bands as narrow as its electrons' and holes', whose masses depend strongly on the functional and the U, and whose real carriers often hop as small polarons."}}, "run_times": {"this_property": ["r²SCAN+U single point with band energies, 6 runs (40 atoms, 54 k-points, spin-polarised): from 51 s (bands at 10 k-points) to 5.3 min (bands at 160 k-points) on 16 vCPUs (Intel Xeon), summing to 23 min.", "BoltzTraP2, band interpolation and Boltzmann transport (40 atoms, 42 bands, 56 irreducible k-points): 5 s on 4 vCPUs (AMD EPYC).", "Together these used 6.2 vCPU-hours."]}}